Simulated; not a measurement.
{"formula": "Li2PaWO6", "space_group": "P-1", "property": "a calculation that gave no result", "of": {"calculation": "the phonons' Boltzmann equation", "settings": {"functional": "r2SCAN", "temperature": 300, "grain": 100}}, "method": {"name": "the phonons' Boltzmann equation, for the crystal as relaxed in r²SCAN", "program": "dft"}, "notes": ["The remaining notes are on the crystal's structure and ground state.", "Few compounds of Pa have been made, so a missing competing phase is likelier than usual.", "Without a U, r²SCAN can turn an insulating oxide or halide with moments into a metal.", "The magnetic orders were compared without spin–orbit coupling, which is strong on W, and can change which is lowest.", "r²SCAN can give a metal moments that are too large, or that the real one lacks, and can choose the wrong order."], "structure": {"cell": {"a": 5.155, "b": 5.185, "c": 5.842, "alpha": 64.39, "beta": 63.99, "gamma": 60.32}, "sites": [["Li", "2i", 0.2102, 0.197, 0.3852], ["Pa", "1a", 0, 0, 0], ["W", "1h", 0.5, 0.5, 0.5], ["O", "2i", 0.1232, 0.7597, 0.7217], ["O", "2i", 0.2616, 0.5902, 0.2812], ["O", "2i", 0.3924, 0.1297, 0.7259]], "relaxed_in": "r²SCAN", "starting_structure": "a calculated one from the Alexandria database"}, "ground_state": {"method": "r²SCAN", "program": "dft", "energy_above_hull_meV_per_atom": 103, "magnetic_order": "ferromagnetic"}, "notes_on_the_results": {"notes": ["The conductivity isn't settled, since in 14 of the 71 pairs of displaced supercells the electrons settled with other magnetic moments than the crystal's at rest. The supercells have other k-points and another smearing than the ground state, which can change a metal's moments too."]}, "run_times": {"this_calculation": ["Drawing of randomly displaced supercells: 2 s on 4 vCPUs (AMD EPYC).", "r²SCAN single point, 146 runs (spin-polarised): from 16 s (30 atoms, 50 k-points) to 3.1 min (50 atoms, 80 k-points) on 16 vCPUs, summing to 1.7 h.", "Together these used 27 vCPU-hours."]}}